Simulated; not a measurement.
{"formula": "LiVOsGe", "space_group": "F-43m", "property": "Mössbauer parameters", "of": {"nucleus": "189Os"}, "method": {"name": "r²SCAN", "program": "dft", "known_error": "In our tests its isomer shifts missed 5 measured ones by 0.18 mm/s on average, of a range of 5.3."}, "notes": ["The parameters are for atoms at rest. They are calculated with harder PAW data than usual. Velocities are for the γ ray of 36.2 keV.", "The isomer shift is against a source of ¹⁸⁹Ir, from the density at the nucleus by a straight line that is fitted to the measured shifts of 5 sites. So few sites, none of them in an alloy, make the known error itself unsure, and three of them are complex ions, which we calculated in salts of our own choice.", "The values leave out spin–orbit coupling.", "The remaining notes are on the crystal's structure and ground state.", "In an intermetallic compound, boride, carbide or silicide of a transition metal, the gap in r²SCAN can be too wide as well as too narrow."], "values": {"sites": {"Os": {"isomer_shift_mm_per_s": -0.52, "quadrupole_coupling_mm_per_s": 0}}}, "structure": {"cell": {"a": 5.934}, "sites": [["Li", "4a", 0, 0, 0], ["V", "4c", 0.25, 0.25, 0.25], ["Os", "4b", 0.5, 0.5, 0.5], ["Ge", "4d", 0.75, 0.75, 0.75]], "relaxed_in": "r²SCAN", "starting_structure": "a calculated one from the Open Quantum Materials Database"}, "ground_state": {"method": "r²SCAN", "program": "dft", "energy_above_hull_meV_per_atom": 0, "magnetic_order": "none"}, "notes_on_the_results": {"notes": ["By Löwdin's projections, Os's d orbitals hold 7.23 electrons. These counts move charge from anions to cations, so they compare only between sites with like neighbours, and to about 0.03 electron."]}, "run_times": {"this_property": ["r²SCAN single point with electric field gradients (4 atoms, 9×9×9 k-mesh, 800 eV cutoff): 12 s on 4 vCPUs (Intel Xeon).", "r²SCAN single point (4 atoms, 9×9×9 k-mesh): 9 s on 4 vCPUs (Intel Xeon).", "Together these used 84 vCPU-seconds."]}}